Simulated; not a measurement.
{"formula": "PbZnMnF6", "space_group": "P-31c", "property": "Bader charges", "method": {"name": "r²SCAN+U (U = 1.7 eV on Mn), with Bader's analysis of the density", "program": "our DFT code", "known_error": "In our tests on over 100 crystals, our DFT code's and VASP's mean charges of an element differed by 0.01 e in the median, and by about 0.3 e at most, in perchlorates, where our DFT code's match a calculation with all the electrons."}, "notes": ["A Bader charge is not an oxidation state: in a salt it's usually smaller, and in an alloy it also counts how the atoms share the space.", "Our own script averages the atoms' charges, and gives any maximum of the density on a bond between two like atoms of a non-metal or metalloid to those atoms.", "The values leave out spin–orbit coupling.", "The remaining notes are on the crystal's structure and ground state.", "In our tests on five chlorides and bromides, the gap in r²SCAN with a U was up to 1.5 eV too narrow. We have tested no fluoride, whose gap may be several eV too narrow.", "With spin–orbit coupling a gap in r²SCAN+U is usually too narrow, so it needn't be nearer the real one than the gap without.", "r²SCAN+U can choose the wrong magnetic order, or give one to a crystal that really has none."], "caution": "The crystal's structure or ground state is in some doubt; see the notes after the results.", "values": {"mean_charges_e": {"Pb": 1.65, "Zn": 1.51, "Mn": 1.65, "F": -0.8}, "mean_basin_volumes_Å3": {"Pb": 22.5, "Zn": 8.6, "Mn": 10.0, "F": 15.5}}, "structure": {"cell": {"a": 5.47, "c": 10.389}, "sites": [["Pb", "2b", 0, 0, 0], ["Zn", "2c", "1/3", "2/3", 0.25], ["Mn", "2d", "2/3", "1/3", 0.25], ["F", "12i", 0.0116, 0.3695, 0.1422]], "relaxed_in": "r²SCAN+U (U = 1.7 eV on Mn)", "starting_structure": "a calculated one from the Alexandria database"}, "ground_state": {"method": "r²SCAN+U", "program": "our DFT code", "energy_above_hull_meV_per_atom": 22, "magnetic_order": "ferromagnetic", "kind_of_order_is_decided_in_this_method": false}, "notes_on_the_results": {"notes": ["The remaining notes are on the crystal's structure and ground state.", "The magnetic order is undecided, since the lowest states are too close to rank with confidence.", "The gap depends on the order: in r²SCAN+U and on the same k-points, another state, with opposed spins and no net moment, has a gap that is 0.18 eV wider."]}, "run_times": {"this_property": ["Our DFT code, r²SCAN+U single point with Bader charges (18 atoms, 196 k-points, spin-polarised): 30 s on 16 vCPUs (Intel Xeon)."]}}